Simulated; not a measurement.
{"formula": "Rb2NaMnBr6", "space_group": "Fm-3m", "property": "magnetic ground state among collinear orders", "method": {"name": "r²SCAN+U+rVV10 (U = 1.7 eV on Mn)", "program": "dft", "known_error": "On oxides and halides with a U in our tests, it told rightly whether a magnet has a net moment or is an antiferromagnet in 158 of 184, missed measured ordered moments by 0.3 μB on average, and gave an order to 10 of 11 that really have none. Its competing phases and elements may have used any of our builds. Put on one zero, their energies agreed within 0.13 meV per atom in nine of ten, but about one magnetic run in fifty ended in another state."}, "notes": ["The moments are spins alone, and a site's is that within a sphere whose radius is about 0.4 of its atom's shortest bond.", "The polarisation is averaged over about 0.1 eV."], "caution": "Some of these results are doubtful; see the notes after them.", "structure": {"cell": {"a": 10.73}, "sites": [["Rb", "8c", 0.25, 0.25, 0.25], ["Na", "4a", 0, 0, 0], ["Mn", "4b", 0.5, 0.5, 0.5], ["Br", "24e", 0.2612, 0, 0]], "relaxed_in": "r²SCAN+U+rVV10 (U = 1.7 eV on Mn)", "starting_structure": "a calculated one from the Alexandria database"}, "values": {"magnetic_order": "ferromagnetic", "kind_of_order_is_decided_in_this_method": true, "net_moment_μB_per_formula_unit": 4.0, "magnetisation_T": 0.15, "site_moments_μB": {"Mn": 4.13, "Br": -0.05}, "spin_polarisation_at_fermi_level_percent": 100, "whole_band_gap_of_the_insulating_spin_eV": 3.73, "list_of_orders": [{"order": "parallel spins", "energy_meV_per_magnetic_atom": 0}, {"order": "spins opposed in 1/4 of the Mn–Mn pairs at 7.59 Å", "energy_meV_per_magnetic_atom": 16.6}, {"order": "spins opposed in half of the Mn–Mn pairs at 7.59 Å", "energy_meV_per_magnetic_atom": 31}, {"order": "spins opposed in 2/3 of the Mn–Mn pairs at 7.59 Å", "energy_meV_per_magnetic_atom": 53}]}, "ground_state": {"method": "r²SCAN+U+rVV10", "program": "dft", "energy_above_hull_meV_per_atom": 49}, "notes_on_the_results": {"notes": ["By their coarse meshes of k-points, the list's energies can be several meV off.", "This is the lowest state found from eight collinear starts. The list's distances and energies, per Mn, are from rougher runs with fewer k-points, on the structure relaxed from parallel spins. With the two compared states relaxed and with the full k-points, the best other state of short period (spins opposed in half of the pairs at 7.59 Å) lies 19.3 meV per Mn higher. An order that turns over less often, as with two layers up and two down, or unevenly, as with one spin in four, lies closer to parallel spins, at +10.5 meV per Mn with the full k-points, but isn't counted as the best other state.", "The best other state, which lay at +31 meV per Mn in the rougher runs, has relaxed into a structure that differs from the ground state's by a strain of up to 1.8% and shifts of up to 0.03 Å. A start with parallel spins that is relaxed from there reaches no clearly lower form.", "The Mn ions lie on a symmetry axis and, by a rough count from the net moment, may have their d level partly filled. Uniform strains that split it led to no clearly lower state, but no run started from a Jahn–Teller distortion that alternates from ion to ion. So r²SCAN+U+rVV10 could have missed a gap that needs such a distortion, or an order of the orbitals or charges.", "The electrons with a U may settle in several states, and this is the lowest that a search found in this cell.", "It is a half-metal, with its gap in the minority spin.", "The crystal comes out as a metal with its U, which suits insulators: a U favours moments, and an order of charges or orbitals that would open a gap can be missed."]}}